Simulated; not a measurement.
{"formula": "Pa2GeAs3", "space_group": "P-4m2", "property": "electric field gradients and quadrupole couplings", "method": {"name": "r²SCAN", "program": "dft", "known_error": "In our tests on 74 crystals, 83 quadrupole couplings of various elements lay typically 10% from the measured ones, and within 25% four times in five, though small ones can be far off."}, "notes": ["The gradients are for atoms at rest. Vzz is the tensor's principal value of largest size. A coupling is the size of eQVzz/h, for the isotope's tabulated quadrupole moment Q (Stone, IAEA, INDC(NDS)-0833, 2021). A site's number counts its element's sites in the structure's order.", "Spin–orbit coupling is left out, which can move the gradients at and beside Pa. In our tests it moved some heavy elements' by next to nothing, and Bi's in Bi₂Se₃ by over half.", "The remaining notes are on the crystal's structure and ground state.", "Few compounds of Pa have been made, so a missing competing phase is likelier than usual.", "DFT can miss strong correlation in the 5f bands of protactinium, so the real states at the Fermi level may be quite different."], "caution": "Some of these results are doubtful; see the notes after them.", "values": {"sites": {"Pa": {"Vzz_1e21_V_per_m2": null}, "Ge": {"Vzz_1e21_V_per_m2": -20.3, "asymmetry": 0.0, "isotope": "73Ge", "quadrupole_coupling_size_MHz": 96.3, "highest_NQR_line_MHz": 16.0}, "As1": {"Vzz_1e21_V_per_m2": -16.8, "asymmetry": 0.0, "Vzz_axis": "along c", "isotope": "75As", "quadrupole_coupling_size_MHz": 126, "highest_NQR_line_MHz": 63.1}, "As2": {"Vzz_1e21_V_per_m2": 4.63, "asymmetry": 0.03, "Vzz_axis": "along c (towards a neighbouring Pa)", "isotope": "75As", "quadrupole_coupling_size_MHz": 34.8, "highest_NQR_line_MHz": 17.4}}}, "structure": {"cell": {"a": 3.99, "c": 8.223}, "sites": [["Pa", "2g", 0, 0.5, 0.2826], ["Ge", "1a", 0, 0, 0], ["As", "1b", 0.5, 0.5, 0], ["As", "2g", 0, 0.5, 0.6396]], "relaxed_in": "r²SCAN", "starting_structure": "a calculated one from the Alexandria database"}, "ground_state": {"method": "r²SCAN", "program": "dft", "energy_above_hull_meV_per_atom": 0, "magnetic_order": "none"}, "notes_on_the_results": {"notes": ["In 10²¹ V/m², Vzz comes out as +9.11 (asymmetry 0.47) at Pa. That isn't given as a value, since the f shell may be partly filled, and this calculation can't be relied on for which of its orbitals are filled.", "By Löwdin's projections, As1's p orbital along the axis of Vzz holds 1.25 electrons, and the two across it 1.05 each on average; As2's p orbital along the axis of Vzz holds 1.14 electrons, and the two across it 1.18 each on average. These counts move charge from anions to cations, so they compare only between sites with like neighbours, and to about 0.03 electron. In our tests such counts followed large changes of a gradient, but not always those of about 10%.", "At Ge, a coarser mesh of k-points may change the gradient by up to a quarter, or by 0.04 × 10²¹ V/m² where it is small."]}, "run_times": {"this_property": ["r²SCAN single point with electric field gradients (6 atoms, 3,072 k-points): 42 s on 16 vCPUs (Intel Xeon).", "r²SCAN single point with electric field gradients (6 atoms, 1,440 k-points): 35 s on 4 vCPUs (AMD EPYC).", "r²SCAN single point (6 atoms, 648 k-points): 19 s on 4 vCPUs (AMD EPYC).", "Together these used 15 vCPU-minutes."]}}